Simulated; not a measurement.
{"material": "amorphous SiO₂/largely crystalline HfO₂ with an oxide layer of 75% Al and 25% Ag", "family": "dipole layers between amorphous silica and largely crystalline hafnia", "design": {"dopant": "Al", "codopant": "Ag", "share": 25}, "added_cations_1e14_per_cm2": {"Ag": 1.81, "Al": 5.44}, "method": "Learned potentials made this structure. NEP89 quenched the two films, and PET-MAD relaxed them, and then, with every mass set to 25 u, melted the middle of the stack at 5000 K, held it at 3200 K for 4.5 ps, cooled it to 1400 K in 9 ps and then to 100 K, and relaxed it. r²SCAN at 500 eV (PAW, Γ point, dipole correction) then relaxed it for up to 12 steps, towards 0.12 eV/Å. Atoms tagged 0 stayed where the potentials put them, and those tagged 2 moved as one body. The undoped stacks' and crystalline oxides' values were calculated beforehand in the DFT code, with the same PAW files. A threshold shift is the vacuum step of a blank, which is the same stack with a layer of HfO₂, less this stack's.", "check_against_measurements": "This method missed its check: for six elements, differences between mean shifts were 0.32 V off, where 0.25 was allowed and predicting no change gives 0.44. That supports a large change's direction, and not its size. The other quantities are unchecked. No measured shift was compared for Ag. Measured with Al alone, in other stacks: +40 mV for each 10¹⁴/cm² (Suarez-Segovia et al., IEEE Electron Device Letters), and +0.12 V for 0.56 nm of its oxide (Zheng et al., IEEE Transactions on Electron Devices, 2022).", "limits": "There is no silicon channel, gate metal or fixed charge, and the layer was put at the interface by hand. The potentials have no explicit long-range electrostatics. PET-MAD's energies favour large dipoles more than r²SCAN's do, so it probably exaggerates differences between layers. The slab's free faces can set its gap. The melt's height is fixed by an assumed volume for each oxide, which the added thickness mostly repeats.", "note": "This is one small glass. Its step scatters from glass to glass by 0.6 to 1.2 V, depending on the layer, so only the mean of many is a prediction. A state's shares are as the DFT code divides it among the atoms, and another division would give other shares.", "zero_of_the_shifts": "The blank only adds HfO₂ to HfO₂, which should shift nothing, yet its vacuum step lies 0.26 ± 0.05 V from that of the stack with no layer, for an unknown cause. So the zero of these shifts is unsure by about that much, and those from the blank were mostly more negative than the measured ones.", "threshold_shift_of_all_cells_V": {"mean": -0.353, "standard_error": 0.078, "cells": 125, "mean_from_the_stack_with_no_layer": -0.095}, "r2SCAN": {"vacuum_step_hafnia_less_silica_eV": -0.577, "slab_gap_eV": 3.141, "highest_filled_state_shares": {"Si": 0.01, "O": 0.73, "Hf": 0.02, "Ag": 0.23, "Al": 0.01}, "lowest_empty_state_shares": {"Si": 0.07, "O": 0.47, "Hf": 0.01, "Ag": 0.44, "Al": 0.02}, "threshold_shift_V": -1.039, "largest_force_left_eV_per_angstrom": 0.09, "dopants": {"Ag": {"effective_coordination_number": 3.49, "oxygen_bond_angstrom": 2.411, "share_of_its_oxygens_on_Si": 1.0, "share_of_its_oxygens_on_Hf": 0.12}, "Al": {"effective_coordination_number": 4.05, "oxygen_bond_angstrom": 1.78, "share_of_its_oxygens_on_Si": 0.38, "share_of_its_oxygens_on_Hf": 0.62}}, "Si_O_Si_bridges": 43, "oxygens_on_one_Si": 10, "O_O_bonds": 0}, "structure_from_the_learned_potentials": {"cell_angstrom": [10.5, 10.5, 28.0], "elements": "Si O Si O O O O O O Si O O O O Si Si O Si O Si O O O O Si O Si Si O O Si O O Si Si Si O O O Si O Si O O O Si Si Si Si O O O O O O O O O O O Si Si O O Si O O Si O O O O Hf O O O O O O O O O O O Hf Hf Hf O Hf O O O O O Hf Hf O O Hf O Hf O O O Hf O O O O Hf Hf O O Hf O O O O Hf Hf O O Hf Hf O O Hf O O Hf O O O Hf Hf O O O Hf O Hf O Hf O O O Ag Al O O O Al O O O Al O Al Al Al O Ag", "tags": "111010101100101011100001100001100000100110101101111001101110001000011100111121222112111212221112212122221211222122212111211211122111122112212222111111111111111111", "positions_angstrom": [[6.106, 9.88, 10.57], [10.405, 0.62, 9.902], [10.491, 0.154, 14.087], [9.895, 1.526, 5.929], [6.31, 3.257, 11.833], [2.95, 8.216, 5.207], [8.879, 0.443, 14.16], [3.954, 6.67, 8.631], [3.442, 5.09, 12.949], [2.683, 3.645, 13.053], [7.539, 0.433, 5.16], [5.524, 9.154, 5.132], [1.1, 7.365, 11.732], [8.316, 4.594, 7.572], [10.169, 4.167, 11.753], [4.426, 3.384, 8.454], [3.71, 2.562, 12.324], [7.01, 5.206, 8.458], [1.681, 2.094, 10.41], [0.412, 2.685, 6.472], [1.203, 8.597, 7.118], [1.874, 0.763, 8.096], [1.94, 2.366, 6.055], [6.444, 6.779, 8.187], [7.885, 6.451, 13.772], [10.326, 4.081, 5.907], [7.068, 9.426, 5.602], [8.041, 10.284, 8.201], [0.317, 2.795, 8.1], [5.262, 8.775, 9.686], [0.379, 1.462, 11.24], [9.375, 7.399, 7.152], [2.1, 6.208, 6.701], [9.219, 7.242, 5.534], [4.06, 9.236, 5.861], [2.875, 1.327, 6.906], [4.167, 3.218, 19.002], [3.12, 4.274, 8.126], [8.546, 5.795, 5.209], [7.255, 4.626, 11.649], [6.352, 9.094, 11.912], [1.636, 7.568, 5.928], [7.097, 7.83, 14.249], [5.764, 4.244, 8.101], [7.322, 5.012, 10.063], [4.966, 2.372, 11.335], [8.265, 1.59, 6.037], [5.11, 7.804, 8.397], [0.534, 6.743, 10.37], [4.491, 3.099, 9.999], [7.468, 10.187, 9.703], [0.289, 7.352, 5.002], [3.415, 0.221, 5.862], [10.152, 5.414, 10.721], [0.83, 0.94, 15.219], [9.588, 9.929, 7.866], [6.859, 5.921, 12.544], [5.408, 0.84, 10.953], [9.816, 2.686, 11.165], [7.849, 1.303, 7.616], [10.303, 8.498, 7.915], [2.657, 5.803, 8.175], [1.674, 6.074, 9.408], [7.112, 9.356, 7.234], [8.732, 4.411, 6.028], [4.313, 8.902, 7.412], [8.168, 8.371, 5.0], [0.914, 1.602, 9.034], [0.54, 0.782, 12.637], [10.369, 7.902, 9.432], [4.19, 2.051, 7.552], [7.878, 3.098, 5.536], [0.678, 4.713, 17.711], [9.758, 3.342, 17.104], [7.64, 2.55, 15.58], [5.281, 8.315, 16.946], [0.729, 4.258, 22.999], [4.174, 0.683, 19.32], [4.231, 4.259, 22.999], [0.73, 9.508, 22.999], [9.482, 1.849, 20.99], [7.624, 8.404, 18.825], [0.978, 0.64, 19.351], [7.731, 9.507, 22.998], [7.227, 0.559, 15.46], [4.224, 4.691, 17.505], [5.984, 7.287, 18.889], [4.232, 9.507, 22.999], [2.481, 2.102, 18.878], [5.982, 9.825, 21.179], [5.979, 1.852, 20.99], [9.482, 9.824, 21.178], [7.624, 5.953, 19.443], [0.746, 3.304, 19.189], [7.785, 4.091, 16.726], [2.48, 8.357, 22.57], [4.228, 7.067, 22.937], [9.804, 0.596, 17.536], [9.482, 3.108, 22.572], [2.254, 3.358, 17.093], [4.231, 5.692, 21.469], [7.733, 4.258, 23.0], [7.733, 7.066, 22.94], [4.232, 1.818, 22.946], [9.241, 7.026, 18.883], [2.481, 4.576, 21.181], [5.728, 0.686, 17.227], [1.675, 6.692, 14.437], [9.482, 4.572, 21.177], [5.981, 3.107, 22.573], [9.482, 8.356, 22.57], [2.684, 0.898, 17.128], [0.731, 7.066, 22.943], [4.232, 0.445, 21.474], [2.475, 7.103, 20.985], [4.23, 5.928, 19.247], [0.732, 1.817, 22.945], [4.276, 8.486, 19.197], [5.806, 6.906, 15.65], [4.153, 9.921, 17.708], [2.483, 1.855, 20.991], [4.274, 5.589, 15.575], [9.502, 2.114, 18.792], [2.481, 3.109, 22.574], [2.179, 8.96, 17.803], [0.696, 6.16, 19.314], [2.578, 7.272, 18.895], [5.982, 4.575, 21.181], [5.982, 7.1, 20.987], [5.948, 2.06, 18.694], [7.881, 9.615, 16.507], [10.053, 8.796, 18.357], [7.733, 3.127, 18.635], [7.732, 0.442, 21.472], [0.731, 5.694, 21.469], [7.832, 0.636, 19.261], [2.542, 3.048, 14.519], [7.731, 1.816, 22.941], [0.733, 0.444, 21.472], [9.412, 6.675, 13.456], [7.733, 5.691, 21.47], [9.484, 7.1, 20.987], [5.981, 8.357, 22.569], [2.482, 9.828, 21.182], [6.086, 5.87, 17.397], [7.463, 5.565, 15.125], [7.928, 1.832, 12.804], [2.047, 2.021, 15.813], [9.455, 5.798, 17.33], [8.665, 4.287, 12.438], [2.409, 5.891, 17.464], [0.741, 10.045, 17.948], [1.115, 3.949, 12.485], [5.759, 3.418, 17.123], [4.553, 7.645, 14.032], [0.493, 7.483, 13.473], [0.296, 9.104, 14.032], [8.491, 9.831, 18.105], [3.306, 6.316, 14.248], [5.808, 8.855, 13.51], [5.781, 10.359, 14.349], [3.494, 6.585, 11.241]]}, "structure_after_r2SCAN": {"cell_angstrom": [10.5, 10.5, 28.0], "elements": "Si O Si O O O O O O Si O O O O Si Si O Si O Si O O O O Si O Si Si O O Si O O Si Si Si O O O Si O Si O O O Si Si Si Si O O O O O O O O O O O Si Si O O Si O O Si O O O O Hf O O O O O O O O O O O Hf Hf Hf O Hf O O O O O Hf Hf O O Hf O Hf O O O Hf O O O O Hf Hf O O Hf O O O O Hf Hf O O Hf Hf O O Hf O O Hf O O O Hf Hf O O O Hf O Hf O Hf O O O Ag Al O O O Al O O O Al O Al Al Al O Ag", "tags": "111010101100101011100001100001100000100110101101111001101110001000011100111121222112111212221112212122221211222122212111211211122111122112212222111111111111111111", "positions_angstrom": [[6.104, 9.91, 10.576], [10.384, 0.647, 9.904], [10.426, 0.224, 14.112], [9.895, 1.526, 5.929], [6.302, 3.316, 11.839], [2.95, 8.216, 5.207], [8.815, 0.51, 14.213], [3.954, 6.67, 8.631], [3.424, 5.132, 12.994], [2.674, 3.684, 13.08], [7.539, 0.433, 5.16], [5.524, 9.154, 5.132], [1.094, 7.392, 11.742], [8.316, 4.594, 7.572], [10.168, 4.205, 11.75], [4.426, 3.384, 8.454], [3.71, 2.612, 12.336], [7.007, 5.21, 8.463], [1.667, 2.103, 10.418], [0.412, 2.685, 6.472], [1.203, 8.597, 7.118], [1.874, 0.763, 8.096], [1.94, 2.366, 6.055], [6.438, 6.782, 8.189], [7.856, 6.522, 13.806], [10.326, 4.081, 5.907], [7.068, 9.426, 5.602], [8.041, 10.284, 8.201], [0.317, 2.795, 8.1], [5.262, 8.799, 9.686], [0.339, 1.506, 11.238], [9.375, 7.399, 7.152], [2.1, 6.208, 6.701], [9.219, 7.242, 5.534], [4.06, 9.236, 5.861], [2.875, 1.327, 6.906], [4.09, 3.349, 19.04], [3.12, 4.274, 8.126], [8.546, 5.795, 5.209], [7.257, 4.681, 11.659], [6.347, 9.138, 11.924], [1.636, 7.568, 5.928], [7.066, 7.9, 14.271], [5.764, 4.244, 8.101], [7.324, 5.039, 10.066], [4.968, 2.41, 11.349], [8.265, 1.59, 6.037], [5.105, 7.809, 8.411], [0.541, 6.77, 10.376], [4.487, 3.107, 9.999], [7.464, 10.195, 9.7], [0.289, 7.352, 5.002], [3.415, 0.221, 5.862], [10.143, 5.455, 10.725], [0.766, 1.014, 15.239], [9.588, 9.929, 7.866], [6.867, 5.974, 12.552], [5.411, 0.878, 10.955], [9.803, 2.749, 11.124], [7.849, 1.303, 7.616], [10.303, 8.498, 7.915], [2.657, 5.803, 8.175], [1.672, 6.084, 9.407], [7.112, 9.356, 7.234], [8.732, 4.411, 6.028], [4.313, 8.902, 7.412], [8.168, 8.371, 5.0], [0.916, 1.605, 9.04], [0.456, 0.862, 12.654], [10.38, 7.923, 9.432], [4.19, 2.051, 7.552], [7.878, 3.098, 5.536], [0.616, 4.833, 17.764], [9.697, 3.451, 17.168], [7.586, 2.638, 15.639], [5.18, 8.408, 16.98], [0.667, 4.4, 23.054], [4.111, 0.814, 19.371], [4.169, 4.4, 23.054], [0.668, 9.649, 23.055], [9.42, 1.991, 21.045], [7.559, 8.53, 18.878], [0.908, 0.77, 19.401], [7.669, 9.648, 23.054], [7.151, 0.642, 15.519], [4.183, 4.817, 17.56], [5.932, 7.405, 18.942], [4.17, 9.649, 23.054], [2.414, 2.229, 18.929], [5.919, 9.966, 21.235], [5.917, 1.993, 21.045], [9.42, 9.966, 21.234], [7.562, 6.082, 19.492], [0.692, 3.437, 19.248], [7.726, 4.184, 16.778], [2.418, 8.498, 22.625], [4.165, 7.209, 22.992], [9.736, 0.716, 17.587], [9.42, 3.249, 22.627], [2.165, 3.454, 17.116], [4.169, 5.834, 21.524], [7.671, 4.4, 23.055], [7.671, 7.207, 22.995], [4.17, 1.959, 23.001], [9.184, 7.152, 18.94], [2.418, 4.718, 21.236], [5.666, 0.794, 17.276], [1.66, 6.778, 14.445], [9.42, 4.713, 21.232], [5.919, 3.249, 22.628], [9.42, 8.498, 22.626], [2.599, 0.997, 17.18], [0.669, 7.207, 22.999], [4.17, 0.587, 21.529], [2.413, 7.244, 21.041], [4.184, 6.061, 19.294], [0.67, 1.958, 23.0], [4.225, 8.616, 19.262], [5.765, 7.014, 15.694], [4.084, 10.027, 17.775], [2.421, 1.996, 21.046], [4.231, 5.697, 15.623], [9.441, 2.233, 18.845], [2.419, 3.251, 22.629], [2.111, 9.075, 17.884], [0.64, 6.286, 19.363], [2.522, 7.384, 18.951], [5.92, 4.716, 21.236], [5.92, 7.242, 21.043], [5.883, 2.172, 18.743], [7.814, 9.707, 16.561], [9.99, 8.923, 18.416], [7.667, 3.238, 18.693], [7.67, 0.584, 21.527], [0.668, 5.836, 21.525], [7.766, 0.756, 19.306], [2.516, 3.073, 14.536], [7.669, 1.957, 22.997], [0.67, 0.586, 21.528], [9.384, 6.74, 13.474], [7.671, 5.833, 21.525], [9.422, 7.242, 21.043], [5.919, 8.499, 22.624], [2.42, 9.97, 21.237], [6.054, 5.982, 17.434], [7.425, 5.641, 15.152], [7.923, 1.984, 12.925], [1.96, 2.11, 15.857], [9.399, 5.922, 17.386], [8.668, 4.326, 12.447], [2.359, 6.0, 17.524], [0.677, 10.17, 18.003], [1.109, 3.981, 12.489], [5.702, 3.528, 17.181], [4.532, 7.7, 14.021], [0.469, 7.548, 13.48], [0.246, 9.176, 14.012], [8.429, 9.949, 18.158], [3.288, 6.386, 14.269], [5.784, 8.92, 13.52], [5.75, 10.419, 14.366], [3.479, 6.61, 11.268]]}, "run_times": ["melt and quench of 2 cells with the learned potential PET-MAD, 64 runs (162 atoms): 2,179 to 6,500 s each on 4 vCPUs (AMD EPYC, Intel Xeon).", "r²SCAN relaxation, 127 runs (162 atoms): 92 to 948 s each on 16 vCPUs (AMD EPYC, Intel Xeon).", "HSE06 single point, 4 runs (162 atoms): 328 to 1,134 s each on 16 vCPUs (AMD EPYC, Intel Xeon)."]}